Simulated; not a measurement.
{"formula": "BaLa4S6", "space_group": "Cmcm", "property": "plasma frequency and Fermi velocity", "method": {"name": "r²SCAN+rVV10", "program": "The DFT code and BoltzTraP2 26.3.1", "known_error": "In our tests on 28 metals, its plasma frequencies missed the measured ones by 13% in the median and were mostly too high, most of all in the magnets Fe and FeSn, at 1.7 and 2.6 times the measured."}, "notes": ["BoltzTraP2 interpolated the bands from 486 irreducible k-points. The sums over the Fermi surface are at 300 K, without spin–orbit coupling. The plasma frequency is Drude's, unscreened. All electrons are taken to have one mean free path λ, which isn't calculated. Correlations that make electrons heavier are left out."], "structure": {"cell": {"a": 4.179, "b": 13.794, "c": 21.059}, "sites": [["Ba", "4c", 0, 0.1589, 0.25], ["La", "8f", 0, 0.0949, 0.6301], ["La", "8f", 0, 0.3625, 0.5414], ["S", "4a", 0, 0, 0], ["S", "4c", 0, 0.8221, 0.25], ["S", "8f", 0, 0.2693, 0.0876], ["S", "8f", 0, 0.4586, 0.6612]], "relaxed_in": "r²SCAN+rVV10", "starting_structure": "a calculated one from the Alexandria database"}, "values": {"plasma_frequency_eV": 2.26, "rms_fermi_velocity_1e5_m_per_s": 4.12, "resistivity_times_mean_free_path_1e-16_ohm_m2": 42.3, "lowest_plasma_frequency_eV": 0.45, "highest_plasma_frequency_eV": 2.93, "resistivity_times_mean_free_path_along_best_axis_1e-16_ohm_m2": 25.5, "resistivity_times_mean_free_path_along_worst_axis_1e-16_ohm_m2": 607}, "ground_state": {"method": "r²SCAN+rVV10", "program": "dft", "energy_above_hull_meV_per_atom": 41, "magnetic_order": "none"}, "notes_on_the_results": {"notes": ["The plasma frequency is 2.93 eV along b, 2.55 along a and 0.45 along c, with a root mean square of 2.26. On their own k-mesh, these sums have 0.32 states per eV and atom at the Fermi level.", "The resistivity times λ is 25.5 × 10⁻¹⁶ Ω m² along b, 33.3 along a and 607 along c, with a harmonic mean of 42.3."]}, "run_times": {"this_property": ["r²SCAN+rVV10 single point with band energies, 7 runs (22 atoms, 80 k-points): from 30 s (bands at 44 k-points) to 81 s (bands at 486 k-points) on 16 vCPUs, summing to 6.9 min.", "BoltzTraP2, band interpolation and Boltzmann transport, 4 runs (22 atoms): from 3 s (8 bands, 90 irreducible k-points) to 6 s (8 bands, 486 irreducible k-points) on 4 vCPUs (AMD EPYC), summing to 17 s.", "Together these used 1.9 vCPU-hours."]}}